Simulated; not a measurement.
{"formula": "HfPo", "space_group": "P6_3/mmc", "property": "relaxed structure and formation energy", "method": {"name": "r²SCAN", "program": "our DFT code", "known_error": "On compounds other than oxides and halides in our tests, it missed measured formation enthalpies by 0.06 eV per atom and volumes by 1.6% on average."}, "notes": ["DFT took every step of the relaxation. No distortion of lower symmetry was looked for, except any that an order of spins or orbitals brings, so the crystal may be unstable against one.", "The values with spin–orbit coupling rest on a further run, with no atom moved. All the others leave it out. In our tests on six compounds, our DFT code and VASP differed by 0.01 eV per atom on average in the coupling's effect on the formation energy.", "The hull is built from a list of measured and predicted phases of these elements, in the same method. Most of those were relaxed by a learned potential and then loosely by DFT, which in a few left the potential's cell as it was.", "In our tests the cohesive energies of 22 transition metals missed by 0.4 eV per atom on average, and a compound carries its elements' errors in proportion.", "Without spin–orbit coupling, which lowers free atoms of Tl, Pb, Bi and Po, the cohesive energy is too high.", "The density takes Po's mass number as 209.", "The states at the Fermi level are averaged over about 0.1 eV.", "A real form can lie above another if it is made at high pressure or temperature. DFT can also misrank two forms, as r²SCAN puts rutile above anatase, and hcp Co above bcc.", "Nearly all the compounds of Po from which the hull is built are copies of like elements' compounds, so a missing competing phase is likelier than usual.", "Polonium has no stable isotope, so this crystal is radioactive."], "caution": "Some of these results are doubtful; see the notes after them.", "values": {"formation_energy_eV_per_atom": -0.172, "energy_above_hull_meV_per_atom": 362, "cohesive_energy_eV_per_atom": 4.44, "band_gap_eV": 0.0, "states_at_fermi_level_per_eV_per_atom": 0.28, "unenhanced_sommerfeld_coefficient_mJ_per_K2_per_mol_of_atoms": 0.65, "density_g_per_cm3": 12.68, "volume_Å3_per_atom": 25.38, "magnetic_order": "none", "formation_energy_with_spin_orbit_eV_per_atom": -0.056, "band_gap_with_spin_orbit_eV": 0.0, "states_at_fermi_level_with_spin_orbit_per_eV_per_atom": 0.26, "dimensions_of_bonding": 3, "is_polar": false, "nearest_neighbours_Å": {"Hf–Po": 3.0}, "neighbours": {"Hf": "6 Po at 3.00 Å and 6 Hf at 3.76 Å", "Po": "6 Hf at 3.00 Å [trigonal prism]"}, "shortest_distances_of_other_pairs_Å": {"Po–Po": 3.76}, "lowest_mixture_of_other_formulas": [{"formula": "Hf3Po2", "space_group": "I4/mmm", "share_of_atoms": 0.625, "formation_energy_eV_per_atom": -0.454, "structure_is_by_analogy": true}, {"formula": "HfPo2", "space_group": "P-3m1", "share_of_atoms": 0.375, "formation_energy_eV_per_atom": -0.667, "structure_is_by_analogy": true}], "energy_above_that_mixture_meV_per_atom": 362}, "measured": ["Measured at an unlisted temperature: a = 4.058 Å and c = 6.717 Å (Radiokhimiya 20, 648, 1978; COD 1530616). The relaxed volume is 6.0% larger.", "Measured: volume 23.95 Å³/atom (diffraction)."], "structure": {"cell": {"a": 3.76, "c": 8.292}, "sites": [["Hf", "2a", 0, 0, 0], ["Po", "2c", "1/3", "2/3", 0.25]], "relaxed_in": "r²SCAN", "before_relaxation": {"source": "a measured one from the Crystallography Open Database", "space_group": "P6_3/mmc", "cell": {"a": 4.058, "c": 6.717}, "sites": [["Hf", "2a", 0, 0, 0], ["Po", "2c", "1/3", "2/3", 0.25]]}}, "notes_on_the_results": {"notes": ["The crystal's relaxation moved far from the starting structure.", "Its volume ends 6% larger and its cell's c ends 23% longer than in the measured structure from which it began, which is beyond the usual error.", "Started from a learned potential's guess instead, DFT relaxes the crystal into another form, which isn't clearly lower.", "The formation energy is relative to hcp Hf and simple cubic Po.", "Another structure of this formula, one built by analogy with a form of HfTe, in space group P4/nmm, lies 337 meV per atom below the crystal. That structure has a formation energy of −0.508 eV per atom and 28.1 Å³ per atom, and is listed with 4 atoms in its primitive cell. On its own mesh of k-points, that structure's gap is zero in r²SCAN.", "No lower state came from starting with parallel spins.", "Its electrons could fill whole bands, but these overlap the next by at least 0.83 eV."]}, "run_times": {"relaxation_and_ground_state": ["Our DFT code, r²SCAN single point, 21 runs: from 4 s (4 atoms, 384 k-points, light settings) to 3.5 min (8 atoms, 192 k-points, spin-polarised, light settings) on 4 vCPUs, summing to 21 min.", "Our DFT code, r²SCAN single point, 2 runs (spin-polarised): 1.7 min (4 atoms, 2,352 k-points) and 1.8 min (8 atoms, 420 k-points) on 16 vCPUs (AMD EPYC).", "Our DFT code, r²SCAN relaxation, 11 runs: from 9 s (4 atoms, 196 k-points, 2 steps) to 18 min (8 atoms, 180 k-points, spin-polarised, 26 steps) on 4 vCPUs, summing to 55 min.", "Our DFT code, r²SCAN relaxation, 15 runs: from 20 s (8 atoms, 180 k-points, 2 steps) to 19 min (8 atoms, 180 k-points, spin-polarised, 26 steps) on 16 vCPUs (AMD EPYC), summing to 1.8 h.", "Our DFT code, r²SCAN single point with band energies (4 atoms, 605 k-points, bands at 180 k-points): 15 s on 4 vCPUs (AMD EPYC).", "Our DFT code, r²SCAN single point with density of states (4 atoms, 1,575 k-points): 21 s on 4 vCPUs (AMD EPYC).", "Our DFT code, r²SCAN+SOC single point with density of states (4 atoms, 1,575 k-points): 55 s on 16 vCPUs (AMD EPYC).", "Together these used 34 vCPU-hours."]}}